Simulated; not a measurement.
{"formula": "Zr5ZnAl4", "space_group": "P4/mmm", "property": "relaxed structure and formation energy", "method": {"name": "r²SCAN", "program": "dft", "known_error": "On alloys and other crystals with few anions or none in our tests, it missed measured formation enthalpies by 0.05 eV per atom and volumes by 1.5% on average. Its competing phases and elements may have used any of our builds. Put on one zero, their energies agreed within 0.13 meV per atom in nine of ten, but about one magnetic run in fifty ended in another state."}, "notes": ["A learned potential took the relaxation's first steps, and DFT finished it. No distortion of lower symmetry was looked for, except any that an order of spins or orbitals brings, so the crystal may be unstable against one.", "The hull is built from a list of measured and predicted phases of these elements, in the same method. Most of those were relaxed by a learned potential and then loosely by DFT, which in a few left the potential's cell as it was.", "In our tests the cohesive energies of 22 transition metals missed by 0.4 eV per atom on average, and a compound carries its elements' errors in proportion.", "The states at the Fermi level are averaged over about 0.1 eV.", "A label such as Zr1 counts that element's sites, in the structure's order.", "The formation energy is relative to ω-Zr (lower in r²SCAN than its usual form), hcp Zn and fcc Al.", "Our list of phases has no other structure of this formula, so none was compared."], "caution": "Some of these results are doubtful; see the notes after them.", "structure": {"cell": {"a": 3.04, "c": 20.605}, "sites": [["Zr", "1a", 0, 0, 0], ["Zr", "2g", 0, 0, 0.203], ["Zr", "2g", 0, 0, 0.4038], ["Zn", "1d", 0.5, 0.5, 0.5], ["Al", "2h", 0.5, 0.5, 0.1014], ["Al", "2h", 0.5, 0.5, 0.3038]], "relaxed_in": "r²SCAN", "before_relaxation": {"source": "a calculated one from the Alexandria database", "space_group": "P4/mmm", "cell": {"a": 3.052, "c": 20.634}, "sites": [["Zr", "1a", 0, 0, 0], ["Zr", "2g", 0, 0, 0.2016], ["Zr", "2g", 0, 0, 0.402], ["Zn", "1d", 0.5, 0.5, 0.5], ["Al", "2h", 0.5, 0.5, 0.1009], ["Al", "2h", 0.5, 0.5, 0.3026]]}}, "values": {"formation_energy_eV_per_atom": -0.438, "energy_above_hull_meV_per_atom": 75, "cohesive_energy_eV_per_atom": 4.87, "band_gap_eV": 0.0, "states_at_fermi_level_per_eV_per_atom": 0.76, "unenhanced_sommerfeld_coefficient_mJ_per_K2_per_mol_of_atoms": 1.79, "density_g_per_cm3": 5.49, "volume_Å3_per_atom": 19.05, "magnetic_order": "ferromagnetic", "kind_of_order_is_decided_in_this_method": false, "net_moment_μB_per_formula_unit": 0.45, "dimensions_of_bonding": 3, "is_polar": false, "nearest_neighbours_Å": {"Zr–Zn": 2.92, "Zr–Al": 2.98}, "neighbours": {"Zr1": "8 Al at 3.00 Å and 4 Zr at 3.04 Å [cuboctahedron]", "Zr2": "8 Al (4 at 2.99 and 4 at 3.00 Å) and 4 Zr at 3.04 Å [cuboctahedron]", "Zr3": "4 Zn at 2.92 Å, 4 Al at 2.98 Å and 4 Zr at 3.04 Å [cuboctahedron]", "Zn": "8 Zr at 2.92 Å and 4 Zn at 3.04 Å [cuboctahedron]", "Al1": "8 Zr at 3.00 Å and 4 Al at 3.04 Å [cuboctahedron]", "Al2": "8 Zr (4 at 2.98 and 4 at 2.99 Å) and 4 Al at 3.04 Å [cuboctahedron]"}, "lowest_mixture_of_other_formulas": [{"formula": "Zr4Al3", "space_group": "P6/mmm", "share_of_atoms": 0.7, "formation_energy_eV_per_atom": -0.512, "structure_is_from": "the Materials Project"}, {"formula": "ZrZnAl", "space_group": "Imma", "share_of_atoms": 0.3, "formation_energy_eV_per_atom": -0.517, "structure_is_by_analogy": true}], "energy_above_that_mixture_meV_per_atom": 75}, "notes_on_the_results": {"notes": ["The magnetic order is undecided, since the lowest states are too close to rank with confidence. DFT often gives a metal weak moments that the real one lacks, so this one's may not be real."]}, "run_times": {"relaxation_and_ground_state": ["The learned potential PET-MAD, first guess at the structure, which DFT may not use (10 atoms): 16 s on 4 vCPUs (AMD EPYC).", "r²SCAN single point, 10 runs: from 8 s (10 atoms, 162 k-points, light settings) to 23 s (10 atoms, 162 k-points, spin-polarised, light settings) on 4 vCPUs (AMD EPYC), summing to 2.5 min.", "r²SCAN single point, 2 runs (spin-polarised): 7 s (20 atoms, 98 k-points, light settings) and 10 s (10 atoms, 512 k-points) on 16 vCPUs (AMD EPYC).", "r²SCAN relaxation, 4 runs (10 atoms): from 12 s (512 k-points, 4 steps) to 22 s (196 k-points, spin-polarised, 6 steps) on 16 vCPUs (AMD EPYC), summing to 73 s.", "r²SCAN single point with band energies (10 atoms, 512 k-points, bands at 147 k-points, spin-polarised): 19 s on 16 vCPUs (AMD EPYC).", "Together these used 40 vCPU-minutes."]}}